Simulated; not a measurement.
{"formula": "LaTaO4", "space_group": "Cmc2_1", "property": "lattice thermal conductivity", "of": {"temperature_K": 300}, "method": {"name": "harmonic phonons by finite displacements in r²SCAN", "program": "Our DFT code for the forces and phonopy 4.13 for the interpolation, with our own scripts for the force constants and sums", "known_error": "In our tests of r²SCAN, 11 of 136 crystals with a measured structure had an imaginary mode, and in 7 crystals whose lowest mode was at 20i to 73i cm⁻¹, VASP's lay within 9 cm⁻¹ of it."}, "notes": ["Wavevectors q are in the reciprocal axes of the conventional cell.", "The values leave out spin–orbit coupling.", "The remaining notes are on the crystal's structure and ground state.", "In a wide-gap oxide of Ti, V, Nb, Ta, Mo or W, the gap in r²SCAN is typically 0 to 15% below the measured edge of absorption, by our tests."], "caution": "Some of these results are doubtful; see the notes after them.", "values": {"conductivity_W_per_m_K": null}, "structure": {"cell": {"a": 3.952, "b": 14.714, "c": 5.648}, "sites": [["La", "4a", 0, 0.1712, 0], ["Ta", "4a", 0, 0.4149, 0.047], ["O", "4a", 0, 0.0865, 0.5798], ["O", "4a", 0, 0.301, 0.2534], ["O", "4a", 0, 0.3368, 0.78], ["O", "4a", 0, 0.4693, 0.3898]], "relaxed_in": "r²SCAN", "starting_structure": "a measured one from the Crystallography Open Database"}, "ground_state": {"method": "r²SCAN", "program": "our DFT code", "energy_above_hull_meV_per_atom": 0, "magnetic_order": "none"}, "notes_on_the_results": {"notes": ["No conductivity was calculated, since the Boltzmann equation needs every phonon to be real.", "There are imaginary modes at 1 of the 6 wavevectors that were calculated. The lowest calculated mode is 25i cm⁻¹ at q = (1/2, 1/2, 0). It has 63% of its kinetic energy on O and 36% on La. O moves furthest. So the crystal would probably distort at 0 K, unless zero-point motion prevents it. Heat can make such a structure stable, which harmonic phonons can't show."]}, "run_times": {"this_property": ["Our DFT code, r²SCAN single point, 97 runs: from 13 s (12 atoms, 48 k-points) to 57 s (24 atoms, 24 k-points) on 4 vCPUs, summing to 55 min.", "Our DFT code, r²SCAN DFPT permittivity and Born charges with their ground state (12 atoms, 48 k-points, 48-point k-mesh for the field's response in a reduced basis): 72 s on 16 vCPUs (AMD EPYC).", "phonopy, phonon spectrum and thermal properties from given force constants (12 atoms): 8 s on 4 vCPUs (Intel Xeon).", "phonopy, phonon density of states from given force constants (12 atoms): 4 s on 4 vCPUs (Intel Xeon).", "Together these used 4.0 vCPU-hours."]}}